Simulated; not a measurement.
{"title": "Diffusion of Ni through ordered TiTaN₂, by N vacancies", "series": ["Guests in ordered TiTaN₂, on the N site", "Ni in conducting nitrides, on a non-metal's site"], "method": "Plane-wave PAW DFT in our DFT code, in a neutral periodic cell of the ideal crystal, of fixed size, at 0 K, with no zero-point energy or spin–orbit coupling. The learned potential PET-OMat-S 1.0 proposed starting structures, and gives none of the values. r²SCAN relaxed them with quicker settings: a 2×2×2 k-mesh, a smearing of 0.2 eV, coarser grids, larger cores for a host's late metals, and plane waves that fade out around 390 eV. r²SCAN's energies are single points at those structures, on a 6×6×6 mesh (interpolated from a coarser one) with that cutoff at 510 eV and a search for lower electronic and magnetic states, and are extrapolated from a smearing of 0.1 eV to none. PBEsol, RPBE and optB86b-vdW gave single points on the coarse mesh, with spin only where r²SCAN has moments and with those structures stretched to each one's own lattice, and take r²SCAN's correction for the mesh. Tantalum has 13 valence electrons.", "search": "The potential found 18 forms and tried 106 paths between them. r²SCAN then made 26 relaxations, screened the saddles that could matter by single points, and made 42 climbing-image elastic bands, from bent starts. No saddle's vibrations were calculated. The search allows one vacancy, within 5.5 Å of the guest, and at most one host atom on a wrong site, so it leaves out clusters of vacancies. This is diffusion through the perfect lattice, while in a real film grain boundaries are often much faster.", "definitions": "The migration barrier is the highest saddle of the lowest path found on which the guest can travel without end, over the defect's lowest form. The pair has to travel as a whole, so the vacancy must also get round the guest, or leave it and come back. A binding energy is positive where the two attract. The activation energies are the highest saddle over the lone guest on its site, with and without the cost of making the vacancy, and hold at low temperature while few guests are paired. But where a vacancy costs less than the binding energy, most guests on these sites are paired in equilibrium, so the one with equilibrium vacancies counts from the pair, and equals the migration barrier. Clusters aren't allowed for. A guest that prefers another sort of site has to pay that difference too. A removed host atom joins its own pure element (hexagonal close-packed Ti; body-centred cubic Ta; N₂ gas), so energies for different sites aren't for one equilibrium. A relaxation volume is by how much the defect would swell the crystal at a fixed shape (which the bulk modulus also assumes), and directions are on the conventional cell's three axes.", "known_errors": "Against measurements, the main method's activation energies with equilibrium vacancies, taken at a pure element's chemical potential or midway between the two and not at these records' narrower limits, were 51% off on average (2.25 eV, and at worst 101% too high, for Mo in MoSi₂) for 10 cases in TiC, ZrC, NbC, NiAl, MoSi₂, TiSi₂, CoSi₂ and TiN, and 9 were too high. That misses our mark for the values. The other functionals erred alike. The cell's size and the search's limits explain a part. The rest, which wasn't tested, is probably that real samples are off stoichiometry, and diffuse by clusters of defects or along boundaries. So diffusion in a real film may be many decades faster. The barrier wasn't checked apart from the other terms. In tests, a final mesh 1.6 times as dense moved 9 barriers by 0.01 eV on average (0.4% of their size, and 0.03 eV at most), and 21 vacancies' formation energies by 0.03 eV on average (1.4% of their size, and 0.13 eV at most). Cells of twice the size moved 14 barriers by 0.09 eV on average (3.0% of their size, and 0.39 eV at most), and 12 vacancies' formation energies by 0.07 eV on average (2.3% of their size, and 0.29 eV at most). VASP in our DFT code's place moved 7 barriers by 0.01 eV on average (0.3% of their size, and 0.02 eV at most), and 4 vacancies' formation energies by 0.01 eV on average (0.3% of their size, and 0.02 eV at most). The search can miss a lower path or form. Of 53 routes that a test searched again, twice as hard and with other potentials, 4 ended with a saddle or a resting form over 0.1 eV lower, and 2 with one that much higher, by up to 23% of the barrier. Binding energies are less sure in proportion. The denser mesh moved 7 of them by 0.03 eV on average (9% of their size, and 0.06 eV at most), and the larger cells moved 10 by 0.04 eV (10%, and 0.14 eV at most).", "host": {"name": "ordered TiTaN₂", "structure": "rock salt with its two metals in the γ-LiFeO₂ order, as a model of the random alloy", "space_group": "I4_1/amd (141)", "r²SCAN lattice constants, Å": [4.319, 4.319, 8.647], "r²SCAN bulk modulus, GPa": 322, "supercell": "128 sites, at least 12.22 Å from their images", "formation energy, eV per atom": {"r²SCAN": -1.5, "PBEsol": -1.53, "RPBE": -1.12, "optB86b-vdW": -1.53}, "r²SCAN mean Bader charges, e": {"Ti": 1.74, "Ta": 2.06, "N": -1.9}}, "values": {"migration barrier, eV": {"r²SCAN": 2.74, "PBEsol": 2.79, "RPBE": 2.5, "optB86b-vdW": 2.78}, "vacancy's formation energy, eV": {"against pure N": {"r²SCAN": 1.84, "PBEsol": 2.62, "RPBE": 1.51, "optB86b-vdW": 2.46}}, "activation energy with equilibrium vacancies, eV": {"against pure N": {"r²SCAN": 4.39, "PBEsol": 4.82, "RPBE": 3.64, "optB86b-vdW": 4.75}}, "binding energy of the lowest pair, eV": {"r²SCAN": 0.19, "PBEsol": 0.59, "RPBE": 0.37, "optB86b-vdW": 0.48}, "activation energy at a fixed concentration of vacancies, eV": {"r²SCAN": 2.55, "PBEsol": 2.2, "RPBE": 2.13, "optB86b-vdW": 2.3}, "r²SCAN binding energy of a pair 5.29 Å apart, partly with the quicker settings, eV": -0.07, "the path's highest hop that moves the guest": {"in which": "the guest moves 2.81 Å", "its top over the lowest pair, eV": {"r²SCAN": 2.38, "PBEsol": 2.31, "RPBE": 2.18, "optB86b-vdW": 2.38}}, "directions": "That barrier is for travel within the (0 0 1) plane or any equivalent. A vacancy that goes further than 5.5 Å from the guest wasn't tried, and might open more directions at that barrier.", "migration barrier in all three dimensions (an upper bound), eV": {"r²SCAN": 2.83, "PBEsol": 2.79, "RPBE": 2.5, "optB86b-vdW": 2.84}, "agreement": "r²SCAN, PBEsol, RPBE and optB86b-vdW put the migration barrier from 2.50 to 2.79 eV, a spread of 11% of r²SCAN's value."}, "rates": {"about": "Each is log₁₀ of a rate in s⁻¹, as ν exp(−E/kT) with that functional's energy. ν is 9.3 THz, the frequency in a sine-shaped well of the limiting hop's r²SCAN height, length and mass. That leaves out the entropy and the number of equivalent hops, which can add two or more decades, and an error of 0.1 eV is 0.75 decades at 400 °C.", "one pair's passages over the highest saddle": {"100 °C": {"r²SCAN": -24.0, "PBEsol": -24.7, "RPBE": -20.8, "optB86b-vdW": -24.6}, "400 °C": {"r²SCAN": -7.5, "PBEsol": -7.9, "RPBE": -5.8, "optB86b-vdW": -7.8}, "800 °C": {"r²SCAN": 0.1, "PBEsol": -0.1, "RPBE": 1.2, "optB86b-vdW": -0.1}}}, "the lowest form, in r²SCAN": {"form": "The guest is on a site of N, 0.07 Å from its centre. Empty site: N (4.3 Å from the guest).", "guest's nearest atoms' distances, Å": {"Ti": [2.21, 2.27, 2.27], "Ta": [2.3, 2.35, 2.36]}, "guest's Bader charge, e": -1.43, "guest's Bader volume, Å³": 14.2, "guest's moment, μB": 0.0, "relaxation volume, Å³": 6.5, "atoms around the guest (x y z from it, Å)": "Ti -0.03 0.00 2.21; Ti 0.01 -2.26 -0.12; Ti 0.01 2.26 -0.12; Ta -2.30 0.00 -0.14; Ta 2.35 0.00 -0.10; Ta 0.03 0.00 -2.36; N 0.00 -2.16 2.06; N 0.00 2.16 2.06; N 2.15 0.00 2.15; N -2.23 0.00 2.10; N -2.22 -2.15 -0.08; N -2.22 2.15 -0.09; N 2.15 -2.21 -0.12; N 2.15 2.21 -0.12; N -0.03 -2.18 -2.23; N -0.03 2.18 -2.23; N 2.17 0.00 -2.30; N -2.19 0.00 -2.28"}, "the highest saddle, in r²SCAN": {"on a hop in which": "an atom of N moves 3.14 Å", "that atom's nearest atoms' distances, Å": {"Ti": [1.84, 2.27], "Ta": [1.91, 2.18]}, "guest's nearest atoms' distances, Å": {"Ti": [2.23, 2.26, 2.27], "Ta": [2.29, 2.3, 2.35]}, "guest's Bader charge, e": -1.53, "guest's Bader volume, Å³": 14.4, "guest's moment, μB": 0.0, "relaxation volume, Å³": 11.8, "atoms around the guest (x y z from it, Å)": "Ti 0.02 -0.02 2.23; Ti 0.06 -2.26 -0.11; Ti 0.00 2.27 -0.02; Ta -2.29 0.02 -0.09; Ta 2.30 0.04 -0.03; Ta 0.11 0.13 -2.35; N -2.13 -2.14 -0.02; N 0.03 2.18 2.12; N -2.18 0.05 2.13; N -0.01 -2.20 2.11; N 0.13 -2.12 -2.23; N 2.19 -0.01 2.18; N 2.20 -2.18 -0.05; N 2.18 2.21 -0.11; N -2.20 2.20 -0.08; N -2.13 0.13 -2.29; N -0.06 2.25 -2.21; N 2.24 -0.06 -2.25; Ti -1.91 -1.90 -2.21"}, "path": {"about": "Energies here are r²SCAN's with the quicker settings, over form A, which is the lowest with the final ones. These hops can be repeated without end, and each round advances the guest by 3.05 Å along [1 -1 0] on average.", "forms": {"A": {"energy, eV": 0.0, "form": "The guest is on a site of N, 0.07 Å from its centre. Empty site: N (4.3 Å from the guest)."}, "B": {"energy, eV": 0.29, "form": "The guest is on a site of N, 0.06 Å from its centre. Empty site: N (5.3 Å from the guest)."}, "C": {"energy, eV": 0.32, "form": "The guest is on a site of N, 0.05 Å from its centre. Empty site: N (5.3 Å from the guest)."}, "D": {"energy, eV": 2.13, "form": "The guest is on a site of N, 0.03 Å from its centre. Empty or shared sites: N (5.3 Å from the guest), N (5.3 Å from the guest). An atom of N (5.1 Å from the guest) lies off the sites, 1.87 Å from an atom of Ti."}, "E": {"energy, eV": 0.29, "form": "The guest is on a site of N, 0.05 Å from its centre. Empty site: N (5.3 Å from the guest)."}, "F": {"energy, eV": 0.14, "form": "The guest is on a site of N, 0.03 Å from its centre. Empty site: N (4.4 Å from the guest)."}, "G": {"energy, eV": 2.35, "form": "The guest is on a site of N, 0.08 Å from its centre. Empty or shared sites: N (3.0 Å from the guest), N (5.2 Å from the guest). An atom of N (4.0 Å from the guest) lies off the sites, 1.86 Å from an atom of Ti."}, "H": {"energy, eV": 0.47, "form": "The guest is on a site of N, 0.14 Å from its centre. Empty site: N (2.9 Å from the guest)."}}, "hops": [{"from": "A", "to": "B", "in which": "an atom of N moves 3.17 Å", "top, eV": 2.52}, {"from": "B", "to": "C", "in which": "an atom of N moves 3.14 Å", "top, eV": 2.78}, {"from": "C", "to": "D", "in which": "an atom of N moves 1.56 Å", "top, eV": 2.27}, {"from": "D", "to": "E", "in which": "an atom of N moves 1.58 Å", "top, eV": 2.31}, {"from": "E", "to": "F", "in which": "an atom of N moves 3.13 Å", "top, eV": 2.54}, {"from": "F", "to": "E", "in which": "an atom of N moves 3.13 Å", "top, eV": 2.54}, {"from": "E", "to": "D", "in which": "an atom of N moves 1.58 Å", "top, eV": 2.31}, {"from": "D", "to": "C", "in which": "an atom of N moves 1.56 Å", "top, eV": 2.27}, {"from": "C", "to": "B", "in which": "an atom of N moves 3.14 Å", "top, eV": 2.78}, {"from": "B", "to": "G", "in which": "an atom of N moves 1.54 Å", "top, eV": 2.48}, {"from": "G", "to": "H", "in which": "an atom of N moves 1.53 Å", "top, eV": 2.51}, {"from": "H", "to": "H", "in which": "the guest moves 2.81 Å", "top, eV": 2.4}, {"from": "H", "to": "G", "in which": "an atom of N moves 1.53 Å", "top, eV": 2.51}, {"from": "G", "to": "B", "in which": "an atom of N moves 1.54 Å", "top, eV": 2.48}, {"from": "B", "to": "A", "in which": "an atom of N moves 3.17 Å", "top, eV": 2.52}]}, "run_times": ["r²SCAN relaxation of the perfect supercell, in our DFT code (128 atoms): 82 s on 16 vCPUs (AMD EPYC).", "r²SCAN single points at the full cutoff, on the fine mesh with a search for lower electronic states, and on the coarse mesh, in our DFT code, 13 runs (127 to 128 atoms): 684 to 1,747 s each on 32 vCPUs (AMD EPYC, AMD EPYC 9755, Intel Xeon).", "single points in PBEsol, RPBE, optB86b-vdW, in our DFT code, 4 runs (127 to 128 atoms): 118 to 6,228 s each on 8 vCPUs (AMD EPYC, Intel Xeon).", "relaxations of a reference crystal or molecule in each functional, in our DFT code, 10 runs (1 to 8 atoms): 5 to 110 s each on 8 vCPUs (AMD EPYC).", "a search for forms and paths with the learned potential PET-OMat-S 1.0, which only proposes structures (127 atoms): 1,561 s on 8 vCPUs (Intel Xeon).", "a stretch of the search for the lowest path, which is many r²SCAN relaxations and elastic bands, in our DFT code, 9 runs (127 atoms): 1,332 to 3,678 s each on 16 vCPUs (AMD EPYC, Intel Xeon).", "single points in HSE06, in our DFT code (127 atoms): 57 s on one H100.", "a search for single sites' forms with the learned potential PET-OMat-S 1.0, which only proposes structures, 2 runs (127 to 128 atoms): 123 to 426 s each on 4 vCPUs (AMD EPYC).", "r²SCAN relaxations of one site, in our DFT code, 2 runs (127 to 128 atoms): 265 to 266 s each on 8 vCPUs (AMD EPYC)."]}